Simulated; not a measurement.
{"series": "On the (111) face of a bixbyite oxide, a metal atom takes 1 CF₃COO", "what_changes": "the compound", "about": "These values are gathered from the members' own records, and the series may have further members that aren't given here. A pair of members is compared in the methods that have both. The methods disagree on it if two put it in opposite orders, each by more than any stated margin, and it's otherwise too close to tell if one is within that margin. Signs are counted likewise. A percentage is null where the mean size is within the margin. Agreement between methods doesn't show that they're right.", "quantities": [{"quantity": "the energy to take up the last ligand from its acid, in eV", "methods_and_checks": ["A model of a step in thermal atomic layer etching. Materials and reagents are varied systematically, so this pair needn't be a known or workable etch. Each value is the energy of its equation's right side less the left, so a large positive one is a very unfavourable step. What isn't in square brackets is a gas. Each gas is the one written molecule, though some would condense or form dimers, as those of Al and Ga do strongly. Plane-wave PAW DFT, with no zero-point terms. Learned potentials proposed the structures, r²SCAN+rVV10 converged them, and any other method is a single point on those. RPBE has no dispersion term, so can put a state that dispersion binds, as it does a large adsorbed molecule, far too high. This sort missed our check against whether acetylacetone etches oxide powders continuously, a little or not at all, which tests only an order. Over 9 cases, the energy of an atom's whole removal from one flat face in r²SCAN+rVV10 put 7 of 20 like pairs (35%) in the measured order, where the mark was 75% and chance gives 50%. So these energies alone don't tell which oxides an acid etches. No other acid was tested. Split afterwards, 4 of 6 pairs of one valence were right, but only 3 of the other 14. The likely reason is that these energies lack the entropy of the gas that is used up, and so favour a metal that takes more ligands. With two or more ligands on the atom, one search alone can miss a far lower form. "], "members": [{"member": "In₂O₃", "note": "[surface] + CF₃COOH → [In with 1 CF₃COO, 1 H]. By a learned potential, the surface with 1 CF₃COO on its In atom and 1 H on its O atoms is metastable by about 0.4 eV.", "r²SCAN+rVV10": -2.49, "HSE06-D3(BJ)": -2.4, "rev-vdW-DF2": -2.0, "RPBE": -1.19, "ωB97M-V": -2.54}, {"member": "Sc₂O₃", "note": "[surface] + CF₃COOH → [Sc with 1 CF₃COO, 1 H]. By a learned potential, the surface with 1 CF₃COO on its Sc atom and 1 H on its O atoms is metastable by about 0.6 eV.", "r²SCAN+rVV10": -2.63, "HSE06-D3(BJ)": -2.67, "rev-vdW-DF2": -2.3, "RPBE": -1.53, "ωB97M-V": -2.74}, {"member": "Y₂O₃", "note": "[surface] + CF₃COOH → [Y with 1 CF₃COO, 1 H]. By a learned potential, the surface with 1 CF₃COO on its Y atom and 1 H on its O atoms is metastable by about 0.7 eV.", "r²SCAN+rVV10": -3.09, "HSE06-D3(BJ)": -3.06, "rev-vdW-DF2": -2.76, "RPBE": -2.0, "ωB97M-V": -3.21}], "agreement": {"margin": 0.03, "all methods but RPBE": {"on_each_member's_sign": {"agree": 3, "disagree": 0}, "on_each_pair's_order": {"agree": 3, "disagree": 0}}, "all methods": {"on_each_member's_sign": {"agree": 3, "disagree": 0}, "on_each_pair's_order": {"agree": 3, "disagree": 0}}, "HSE06-D3(BJ) against r²SCAN+rVV10": {"on_each_member's_sign": {"agree": 3, "disagree": 0}, "on_each_pair's_order": {"agree": 3, "disagree": 0}, "mean_difference": 0.0267, "mean_absolute_difference_as_percent_of_the_mean_size": 1.9, "mean_absolute_difference_in_changes_between_members_as_percent_of_their_mean_size": 21.7}, "rev-vdW-DF2 against r²SCAN+rVV10": {"on_each_member's_sign": {"agree": 3, "disagree": 0}, "on_each_pair's_order": {"agree": 3, "disagree": 0}, "mean_difference": 0.383, "mean_absolute_difference_as_percent_of_the_mean_size": 14.0, "mean_absolute_difference_in_changes_between_members_as_percent_of_their_mean_size": 26.7}, "ωB97M-V against r²SCAN+rVV10": {"on_each_member's_sign": {"agree": 3, "disagree": 0}, "on_each_pair's_order": {"agree": 3, "disagree": 0}, "mean_difference": -0.0933, "mean_absolute_difference_as_percent_of_the_mean_size": 3.4, "mean_absolute_difference_in_changes_between_members_as_percent_of_their_mean_size": 11.7}, "RPBE against r²SCAN+rVV10": {"on_each_member's_sign": {"agree": 3, "disagree": 0}, "on_each_pair's_order": {"agree": 3, "disagree": 0}, "mean_difference": 1.16, "mean_absolute_difference_as_percent_of_the_mean_size": 42.5, "mean_absolute_difference_in_changes_between_members_as_percent_of_their_mean_size": 35.0}}}]}